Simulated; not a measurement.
{"formula": "C4H8Cl3NO", "space_group": "Cc", "property": "electric field gradients and quadrupole couplings", "method": {"name": "r²SCAN+rVV10", "program": "dft", "known_error": "In our tests on 74 crystals, 83 quadrupole couplings of various elements lay typically 10% from the measured ones, and within 25% four times in five, though small ones can be far off."}, "notes": ["The gradients are for atoms at rest. Vzz is the tensor's principal value of largest size. A coupling is the size of eQVzz/h, for the isotope's tabulated quadrupole moment Q (Stone, IAEA, INDC(NDS)-0833, 2021). A site's number counts its element's sites in the structure's order.", "Our tests had no ²H, and no ¹⁴N in a molecule. Where water or a CH₃, NH₃ or NH₄ group turns, a measured coupling is an average, and can be far smaller.", "The remaining notes are on the crystal's structure and ground state.", "In a crystal of molecules, the gap in r²SCAN+rVV10 was typically 35 to 45% narrower than by G₀W₀ in our tests."], "values": {"sites": {"C1": {"Vzz_1e21_V_per_m2": -4.71, "asymmetry": 0.05}, "C2": {"Vzz_1e21_V_per_m2": 3.35, "asymmetry": 0.54}, "C3": {"Vzz_1e21_V_per_m2": 3.18, "asymmetry": 0.21}, "C4": {"Vzz_1e21_V_per_m2": 3.09, "asymmetry": 0.03}, "H1": {"Vzz_1e21_V_per_m2": 2.28, "asymmetry": 0.01, "isotope": "2H", "quadrupole_coupling_size_MHz": 0.157, "highest_NQR_line_MHz": 0.118}, "H2": {"Vzz_1e21_V_per_m2": 2.79, "asymmetry": 0.05, "isotope": "2H", "quadrupole_coupling_size_MHz": 0.193, "highest_NQR_line_MHz": 0.147}, "H3": {"Vzz_1e21_V_per_m2": 2.76, "asymmetry": 0.07, "isotope": "2H", "quadrupole_coupling_size_MHz": 0.191, "highest_NQR_line_MHz": 0.146}, "H4": {"Vzz_1e21_V_per_m2": 2.7, "asymmetry": 0.07, "isotope": "2H", "quadrupole_coupling_size_MHz": 0.187, "highest_NQR_line_MHz": 0.143}, "H5": {"Vzz_1e21_V_per_m2": 2.78, "asymmetry": 0.08, "isotope": "2H", "quadrupole_coupling_size_MHz": 0.192, "highest_NQR_line_MHz": 0.148}, "H6": {"Vzz_1e21_V_per_m2": 2.71, "asymmetry": 0.07, "isotope": "2H", "quadrupole_coupling_size_MHz": 0.187, "highest_NQR_line_MHz": 0.143}, "H7": {"Vzz_1e21_V_per_m2": 2.69, "asymmetry": 0.07, "isotope": "2H", "quadrupole_coupling_size_MHz": 0.186, "highest_NQR_line_MHz": 0.143}, "H8": {"Vzz_1e21_V_per_m2": 2.53, "asymmetry": 0.08, "isotope": "2H", "quadrupole_coupling_size_MHz": 0.175, "highest_NQR_line_MHz": 0.135}, "O": {"Vzz_1e21_V_per_m2": -13.4, "asymmetry": 0.42, "isotope": "17O", "quadrupole_coupling_size_MHz": 8.31, "highest_NQR_line_MHz": 2.42}, "N": {"Vzz_1e21_V_per_m2": -7.85, "asymmetry": 0.1, "isotope": "14N", "quadrupole_coupling_size_MHz": 3.88, "highest_NQR_line_MHz": 3.0}, "Cl1": {"Vzz_1e21_V_per_m2": 37.6, "asymmetry": 0.02, "Vzz_axis": "towards a neighbouring C", "isotope": "35Cl", "quadrupole_coupling_size_MHz": 74.2, "highest_NQR_line_MHz": 37.1}, "Cl2": {"Vzz_1e21_V_per_m2": 37.7, "asymmetry": 0.01, "Vzz_axis": "towards a neighbouring C", "isotope": "35Cl", "quadrupole_coupling_size_MHz": 74.4, "highest_NQR_line_MHz": 37.2}, "Cl3": {"Vzz_1e21_V_per_m2": 37.6, "asymmetry": 0.02, "Vzz_axis": "towards a neighbouring C", "isotope": "35Cl", "quadrupole_coupling_size_MHz": 74.3, "highest_NQR_line_MHz": 37.1}}}, "structure": {"cell": {"a": 8.118, "b": 8.568, "c": 12.263, "beta": 108.33}, "sites": [["C", "4a", 0, 0.0053, 0], ["C", "4a", 0.0108, 0.3049, 0.2221], ["C", "4a", 0.0207, 0.413, 0.7086], ["C", "4a", 0.3712, 0.0371, 0.8325], ["H", "4a", 0.0627, 0.0974, 0.0601], ["H", "4a", 0.0817, 0.4431, 0.6442], ["H", "4a", 0.1106, 0.3441, 0.7766], ["H", "4a", 0.2496, 0.0231, 0.2885], ["H", "4a", 0.3429, 0.1513, 0.8615], ["H", "4a", 0.4421, 0.0321, 0.4075], ["H", "4a", 0.4041, 0.1565, 0.1699], ["H", "4a", 0.4588, 0.2919, 0.7604], ["O", "4a", 0.0945, 0.2816, 0.1551], ["N", "4a", 0.4738, 0.055, 0.7558], ["Cl", "4a", 0.1523, 0.1465, 0.5068], ["Cl", "4a", 0.324, 0.4348, 0.0423], ["Cl", "4a", 0.425, 0.4125, 0.3605]], "relaxed_in": "r²SCAN+rVV10", "starting_structure": "a measured one from the Crystallography Open Database"}, "ground_state": {"method": "r²SCAN+rVV10", "program": "dft", "energy_above_hull_meV_per_atom": 285, "magnetic_order": "none"}, "notes_on_the_results": {"notes": ["By Löwdin's projections, Cl1's p orbital along the axis of Vzz holds 1.25 electrons, and the two across it 1.94 each on average; Cl2's p orbital along the axis of Vzz holds 1.23 electrons, and the two across it 1.94 each on average; Cl3's p orbital along the axis of Vzz holds 1.24 electrons, and the two across it 1.94 each on average. These counts move charge from anions to cations, so they compare only between sites with like neighbours, and to about 0.03 electron. In our tests such counts followed large changes of a gradient, but not always those of about 10%.", "The remaining notes are on the crystal's structure and ground state.", "Its volume ends 8% smaller than in the measured structure from which it began. The calculation leaves out thermal and zero-point expansion."]}, "run_times": {"this_property": ["r²SCAN+rVV10 single point with electric field gradients (34 atoms, 120 k-points): 34 s on 16 vCPUs (Intel Xeon).", "r²SCAN+rVV10 single point (34 atoms, 120 k-points): 50 s on 16 vCPUs (Intel Xeon).", "Together these used 22 vCPU-minutes."]}}